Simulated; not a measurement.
{"formula": "BaRh2P2", "space_group": "I4/mmm", "property": "surface energy and work function", "of": {"face": "(1 0 1)", "termination": "half a plane of Ba, with Rh at 0.94 Å beneath it as cut"}, "method": {"name": "r²SCAN on a slab", "program": "dft"}, "notes": ["Those differ slightly, which adds to the error of any difference between the runs, and can by itself fail a check.", "The cut leaves half of one plane on each side, and a face that ends in a whole plane can have very different values.", "The cut breaks 15.2 Ba–P (3.39 Å), 7.6 Rh–P (2.34 Å) and 7.6 Rh–Rh (2.79 Å) bonds per nm², for the two new faces together.", "The slab is bare and stoichiometric. A learned potential (PET-OMat) chose its cut and starting positions, from which r²SCAN relaxed it."], "caution": "Some of these results are doubtful; see the notes after them.", "structure": {"cell": {"a": 3.941, "c": 12.772}, "sites": [["Ba", "2a", 0, 0, 0], ["Rh", "4d", 0, 0.5, 0.25], ["P", "4e", 0, 0, 0.3495]], "relaxed_in": "r²SCAN", "starting_structure": "a calculated one from the Materials Project", "slab": {"atoms": 40, "thickness_A": 15.1, "surface_cell": {"a": 6.97, "b": 7.88, "gamma": 73.6}}}, "values": {"surface_energy_J_per_m2": null, "work_function_eV": null}, "ground_state": {"method": "r²SCAN", "program": "dft", "energy_above_hull_meV_per_atom": 0, "magnetic_order": "none"}, "notes_on_the_results": {"notes": ["More than 3.5 Å below the face, neighbouring atoms move 0.5 Å against each other as the slab relaxes, so it may no longer be a piece of this crystal. So its figures are unreliable, and none is given as a value."], "on_the_method": {"known_error": "None applies, since it gives no value."}}, "run_times": {"this_property": ["The learned potential PET-OMat, first guess at the structure, which DFT may not use (5 atoms): 7 s on 4 vCPUs (AMD EPYC).", "The learned potential PET-OMat, screening and relaxations of candidate slabs, 3 runs (at most 112 atoms): from 25 s (1 face) to 1.9 min (12 faces) on 16 vCPUs, summing to 2.9 min.", "r²SCAN relaxation in a fixed cell (20 atoms, 49 k-points, cell with vacuum, 5 steps): 19 s on 16 vCPUs (AMD EPYC).", "r²SCAN single point (20 atoms, 100 k-points, cell with vacuum): 95 s on 4 vCPUs (Intel Xeon Platinum 8488C).", "r²SCAN single point, 2 runs: 66 s (5 atoms, 2,254 k-points) and 67 s (10 atoms, 1,100 k-points) on 4 vCPUs (Intel Xeon).", "r²SCAN relaxation in a fixed cell, 3 runs (cell with vacuum): from 49 s (20 atoms, 60 k-points, 6 steps) to 2.1 min (40 atoms, 30 k-points, 5 steps) on 16 vCPUs (Intel Xeon), summing to 4.0 min.", "r²SCAN single point, 4 runs: from 22 s (20 atoms, 112 k-points, cell with vacuum) to 1.8 min (40 atoms, 56 k-points, cell with vacuum) on 16 vCPUs, summing to 4.2 min.", "r²SCAN single point (5 atoms, 2,016 k-points): 43 s on 4 vCPUs (AMD EPYC).", "Together these used 3.4 vCPU-hours.", "These runs were for 4 cuts of its faces together."]}}